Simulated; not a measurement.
{"formula": "C14H8I2", "space_group": "C2/c", "property": "electric field gradients and quadrupole couplings", "method": {"name": "r²SCAN+rVV10", "program": "dft", "known_error": "In our tests on 74 crystals, 83 quadrupole couplings of various elements lay typically 10% from the measured ones, and within 25% four times in five, though small ones can be far off."}, "notes": ["The gradients are for atoms at rest. Vzz is the tensor's principal value of largest size. A coupling is the size of eQVzz/h, for the isotope's tabulated quadrupole moment Q (Stone, IAEA, INDC(NDS)-0833, 2021). A site's number counts its element's sites in the structure's order.", "Spin–orbit coupling is left out, which can move the gradients at and beside I. In our tests it moved some heavy elements' by next to nothing, and Bi's in Bi₂Se₃ by over half.", "Our tests had no ²H. Where water or a CH₃, NH₃ or NH₄ group turns, a measured coupling is an average, and can be far smaller.", "The remaining notes are on the crystal's structure and ground state.", "In a crystal of molecules, the gap in r²SCAN+rVV10 was typically 35 to 45% narrower than by G₀W₀ in our tests."], "caution": "Some of these results are doubtful; see the notes after them.", "structure": {"cell": {"a": 17.833, "b": 9.457, "c": 7.231, "beta": 110.41}, "sites": [["C", "8f", 0.0386, 0.1913, 0.3145], ["C", "8f", 0.0408, 0.0686, 0.818], ["C", "8f", 0.0812, 0.0617, 0.3846], ["C", "8f", 0.0822, 0.1955, 0.8887], ["C", "8f", 0.1601, 0.1957, 0.0172], ["C", "8f", 0.1612, 0.0581, 0.5154], ["C", "8f", 0.2, 0.0677, 0.0804], ["H", "8f", 0.0523, 0.2958, 0.843], ["H", "8f", 0.1904, 0.295, 0.0701], ["H", "8f", 0.1925, 0.1567, 0.5656], ["H", "8f", 0.2387, 0.4326, 0.8181], ["I", "8f", 0.0989, 0.3822, 0.4212]], "relaxed_in": "r²SCAN+rVV10", "starting_structure": "a measured one from the Crystallography Open Database"}, "values": {"sites": {"C1": {"Vzz_1e21_V_per_m2": -2.49, "asymmetry": 0.8}, "C2": {"Vzz_1e21_V_per_m2": 2.5, "asymmetry": 0.2}, "C3": {"Vzz_1e21_V_per_m2": 2.14, "asymmetry": 0.62}, "C4": {"Vzz_1e21_V_per_m2": 2.82, "asymmetry": 0.24}, "C5": {"Vzz_1e21_V_per_m2": 2.98, "asymmetry": 0.19}, "C6": {"Vzz_1e21_V_per_m2": 2.76, "asymmetry": 0.35}, "C7": {"Vzz_1e21_V_per_m2": 3.0, "asymmetry": 0.15}, "H1": {"Vzz_1e21_V_per_m2": 2.9, "asymmetry": 0.09, "isotope": "2H", "quadrupole_coupling_size_MHz": 0.2, "highest_NQR_line_MHz": 0.155}, "H2": {"Vzz_1e21_V_per_m2": 2.89, "asymmetry": 0.07, "isotope": "2H", "quadrupole_coupling_size_MHz": 0.199, "highest_NQR_line_MHz": 0.153}, "H3": {"Vzz_1e21_V_per_m2": 2.87, "asymmetry": 0.08, "isotope": "2H", "quadrupole_coupling_size_MHz": 0.198, "highest_NQR_line_MHz": 0.153}, "H4": {"Vzz_1e21_V_per_m2": 2.88, "asymmetry": 0.06, "isotope": "2H", "quadrupole_coupling_size_MHz": 0.199, "highest_NQR_line_MHz": 0.152}, "I": {"Vzz_1e21_V_per_m2": 111, "asymmetry": 0.15, "Vzz_axis": "towards a neighbouring C", "isotope": "127I", "quadrupole_coupling_size_MHz": 1853, "highest_NQR_line_MHz": 553}}}, "ground_state": {"method": "r²SCAN+rVV10", "program": "dft", "energy_above_hull_meV_per_atom": 190, "magnetic_order": "none"}, "notes_on_the_results": {"notes": ["By Löwdin's projections, I's p orbital along the axis of Vzz holds 1.11 electrons, and the two across it 1.93 each on average. These counts move charge from anions to cations, so they compare only between sites with like neighbours, and to about 0.03 electron. In our tests such counts followed large changes of a gradient, but not always those of about 10%.", "Where the asymmetry is near 1, Vzz's sign and axis say little."]}, "run_times": {"this_property": ["r²SCAN+rVV10 single point with electric field gradients (48 atoms, 75 k-points): 19 s on 16 vCPUs (Intel Xeon).", "r²SCAN+rVV10 single point (48 atoms, 75 k-points): 27 s on 16 vCPUs (Intel Xeon).", "Together these used 12 vCPU-minutes."]}}